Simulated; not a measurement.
{"formula": "Mg2IrCu", "space_group": "Fm-3m", "property": "plasma frequency and Fermi velocity", "method": {"name": "r²SCAN", "program": "The DFT code and BoltzTraP2 26.3.1", "known_error": "In our tests on 28 metals, its plasma frequencies missed the measured ones by 13% in the median and were mostly too high, most of all in the magnets Fe and FeSn, at 1.7 and 2.6 times the measured."}, "notes": ["BoltzTraP2 interpolated the bands from 120 irreducible k-points. The sums over the Fermi surface are at 300 K, without spin–orbit coupling. The plasma frequency is Drude's, unscreened. All electrons are taken to have one mean free path λ, which isn't calculated. Correlations that make electrons heavier are left out."], "values": {"plasma_frequency_eV": 6.35, "rms_fermi_velocity_1e5_m_per_s": 8.25, "resistivity_times_mean_free_path_1e-16_ohm_m2": 10.6}, "structure": {"cell": {"a": 6.189}, "sites": [["Mg", "8c", 0.25, 0.25, 0.25], ["Ir", "4a", 0, 0, 0], ["Cu", "4b", 0.5, 0.5, 0.5]], "relaxed_in": "r²SCAN", "starting_structure": "a calculated one from the Alexandria database"}, "ground_state": {"method": "r²SCAN", "program": "dft", "energy_above_hull_meV_per_atom": 34, "magnetic_order": "none"}, "notes_on_the_results": {"notes": ["On their own k-mesh, these sums have 0.34 states per eV and atom at the Fermi level."]}, "run_times": {"this_property": ["r²SCAN single point with band energies, 3 runs (4 atoms, 9×9×9 k-mesh): from 6 s (bands at 56 k-points) to 9 s (bands at 320 k-points) on 4 vCPUs (AMD EPYC), summing to 22 s.", "BoltzTraP2, band interpolation and Boltzmann transport, 2 runs (4 atoms, 3 bands): 6 s (56 irreducible k-points) and 8 s (120 irreducible k-points) on 4 vCPUs (AMD EPYC).", "Together these used 2.4 vCPU-minutes."]}}